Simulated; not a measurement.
{"formula": "NdNiC2", "space_group": "Amm2", "property": "plasma frequency and Fermi velocity", "method": {"name": "r²SCAN", "program": "Our DFT code and BoltzTraP2 26.3.1", "known_error": "In our tests on 28 metals, its plasma frequencies missed the measured ones by 13% in the median and were mostly too high, most of all in the magnets Fe and FeSn, at 1.7 and 2.6 times the measured."}, "notes": ["BoltzTraP2 interpolated the bands from 620 irreducible k-points. The sums over the Fermi surface are at 300 K, without spin–orbit coupling. The plasma frequency is Drude's, unscreened. All electrons are taken to have one mean free path λ, which isn't calculated. Correlations that make electrons heavier are left out.", "The remaining notes are on the crystal's structure and ground state.", "Nd is calculated as trivalent, with its 4f electrons held in the core, so their moment and levels are left out. Its PAW file is pslibrary's, regenerated with an added f projector that was set by agreement with VASP."], "values": {"plasma_frequency_eV": 3.16, "rms_fermi_velocity_1e5_m_per_s": 3.6, "resistivity_times_mean_free_path_1e-16_ohm_m2": 19.0, "lowest_plasma_frequency_eV": 2.31, "highest_plasma_frequency_eV": 4.17, "resistivity_times_mean_free_path_along_best_axis_1e-16_ohm_m2": 11.1, "resistivity_times_mean_free_path_along_worst_axis_1e-16_ohm_m2": 36.2}, "structure": {"cell": {"a": 3.856, "b": 4.51, "c": 6.084}, "sites": [["Nd", "2a", 0, 0, 0], ["Ni", "2b", 0.5, 0, 0.3886], ["C", "4e", 0.5, 0.1506, 0.6981]], "relaxed_in": "r²SCAN", "starting_structure": "a calculated one from the Materials Project"}, "ground_state": {"method": "r²SCAN", "program": "our DFT code", "energy_above_hull_meV_per_atom": 0, "magnetic_order_without_4f_moments": "none"}, "notes_on_the_results": {"notes": ["The plasma frequency is 4.17 eV along a, 2.68 along b and 2.31 along c, with a root mean square of 3.16.", "The resistivity times λ is 11.1 × 10⁻¹⁶ Ω m² along a, 25.0 along b and 36.2 along c, with a harmonic mean of 19.0."]}, "run_times": {"this_property": ["Our DFT code, r²SCAN single point with band energies, 3 runs (4 atoms, 810 k-points): from 10 s (bands at 224 k-points) to 16 s (bands at 620 k-points) on 4 vCPUs (AMD EPYC), summing to 39 s.", "BoltzTraP2, band interpolation and Boltzmann transport, 2 runs (4 atoms, 2 bands): 3 s (224 irreducible k-points) and 4 s (620 irreducible k-points) on 4 vCPUs (AMD EPYC).", "Together these used 3.1 vCPU-minutes."]}}